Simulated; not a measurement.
{"formula": "Ga(SO4)F", "space_group": "P-1", "property": "band gap", "method": {"name": "HSE06, without phonons or spin–orbit coupling, but for the values that name the coupling", "program": "dft"}, "values": {"band_gap_eV": 6.57, "gap_type": "direct", "valence_top_at": "Γ", "conduction_bottom_at": "Γ", "least_direct_gap_eV": 6.57, "band_gap_with_spin_orbit_eV": 6.57}, "structure": {"cell": {"a": 5.101, "b": 5.053, "c": 7.24, "alpha": 67.61, "beta": 68.44, "gamma": 83.83}, "sites": [["Ga", "1a", 0, 0, 0], ["Ga", "1g", 0, 0.5, 0.5], ["S", "2i", 0.3595, 0.0698, 0.2616], ["O", "2i", 0.2403, 0.2016, 0.4229], ["O", "2i", 0.2159, 0.1703, 0.1045], ["O", "2i", 0.3392, 0.8433, 0.8468], ["O", "2i", 0.3325, 0.7541, 0.369], ["F", "2i", 0.0627, 0.351, 0.7628]], "relaxed_in": "r²SCAN", "starting_structure": "a calculated one from the Open Quantum Materials Database"}, "ground_state": {"method": "r²SCAN", "program": "dft", "energy_above_hull_meV_per_atom": 0, "band_gap_eV": 5.28, "magnetic_order": "none"}, "notes_on_the_results": {"notes": ["Spin–orbit coupling doesn't change the gap in r²SCAN on this structure, and so is taken not to change HSE06's."], "on_the_method": {"known_error": "In our tests on 19 crystals other than halides to which it gave over 6 eV, HSE06 missed the measured gap, mostly an edge of absorption, by 0.65 eV on average, and was usually too narrow."}}, "run_times": {"this_property": ["HSE06 single point with band energies (14 atoms, 45 k-points, bands at 8 k-points): 22 s on 16 vCPUs (AMD EPYC).", "r²SCAN+SOC single point with band energies (14 atoms, 72 k-points, with a search for the band edges over many further k-points): 14 s on 16 vCPUs (AMD EPYC).", "Together these used 9.6 vCPU-minutes.", "Of these, the runs added for a study of the band edges with spin–orbit coupling (methods run: r²SCAN+SOC) used 3.7 vCPU-minutes.", "A calculation may also rest on runs that weren't added for it."]}}